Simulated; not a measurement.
{"formula": "Na2NiO3", "space_group": "Fddd", "property": "spin–orbit splittings at the band edges", "method": {"name": "r²SCAN with spin–orbit coupling", "program": "dft", "known_error": "In our tests on 11 semiconductors with no atom heavier than tellurium, r²SCAN's split-off energies were typically 5% under the measured ones (in Carrier and Wei, arXiv:cond-mat/0403409), while its gaps are usually too narrow, and its spin splittings have had only one test against measurement (Sakano et al., arXiv:1205.3005)."}, "notes": ["The bands, and so the gap, were made self-consistent with spin–orbit coupling, with no atom moved.", "The crystal has an inversion, which with time reversal keeps every level twofold, so no band's spins are split.", "Coordinates of k are in the reciprocal axes of the conventional cell.", "The remaining notes are on the crystal's structure and ground state.", "In a compound of low-spin Fe, Co or Ni without moments, the gap in r²SCAN+U can be too wide as well as too narrow."], "caution": "The crystal's structure or ground state is in some doubt; see the notes after the results.", "values": {"r²SCAN_gap_without_the_coupling_eV": 1.21, "r²SCAN_gap_with_the_coupling_eV": 1.21, "valence_top_at": "Γ", "conduction_bottom_at": "near k = (0.61, 0, 0)", "valence_spin_splitting_meV": 0, "valence_spin_splitting_coefficient_α_eV_Å": 0, "conduction_spin_splitting_meV": 0, "conduction_spin_splitting_coefficient_α_eV_Å": 0}, "structure": {"origin_choice": 2, "cell": {"a": 6.253, "b": 8.578, "c": 17.617}, "sites": [["Na", "16g", 0.125, 0.125, 0.0473], ["Na", "16g", 0.125, 0.125, 0.3688], ["Ni", "16g", 0.125, 0.125, 0.5413], ["O", "16e", 0.4308, 0.125, 0.125], ["O", "32h", 0.0995, 0.3497, 0.7181]], "relaxed_in": "r²SCAN+U (U = 2.4 eV on Ni)", "starting_structure": "a guess, made by putting other elements into another crystal's structure, and relaxing or resizing it with learned potentials"}, "ground_state": {"method": "r²SCAN+U", "program": "dft", "energy_above_hull_meV_per_atom": 30, "magnetic_order": "none"}, "notes_on_the_results": {"notes": ["Without the coupling, neither edge is a threefold level that lies clear of the other bands, so no split-off energy is given.", "The remaining notes are on the crystal's structure and ground state.", "Another structure of this formula, one from the Materials Project in space group C2/m, lies 8 meV per atom below the crystal."]}, "run_times": {"this_property": ["r²SCAN single point (24 atoms, 48 k-points): 14 s on 4 vCPUs (Intel Xeon).", "r²SCAN single point (24 atoms, 189 k-points): 11 s on 16 vCPUs (Intel Xeon).", "r²SCAN single point with band energies (24 atoms, 48 k-points, bands at 60 k-points): 8 s on 16 vCPUs (Intel Xeon).", "r²SCAN single point with band energies, 2 runs (24 atoms, 48 k-points): 15 s (bands at 10 k-points) and 28 s (bands at 21 k-points) on 4 vCPUs (Intel Xeon).", "r²SCAN+SOC single point with band energies (24 atoms, 48 k-points, with a search for the band edges over many further k-points): 30 s on 16 vCPUs (Intel Xeon).", "Together these used 17 vCPU-minutes."]}}